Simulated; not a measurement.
{"formula": "ZrAs2Te", "space_group": "Pm", "property": "band gap", "method": {"name": "HSE06, without phonons or spin–orbit coupling, but for the values that name the coupling", "program": "dft", "known_error": "In our tests on 27 semiconductors to which it gave under 1 eV, HSE06 missed the measured gap by 0.2 eV on average."}, "notes": ["HSE06's band edges were sought on its k-mesh, at points where the ground state's bands lie at or near their edges, and where its own levels pointed to a narrower gap. So a place that symmetry doesn't fix is usually taken from those bands, and is only rough.", "The change that spin–orbit coupling makes to the gap is from HSE06 made self-consistent with it.", "In our tests on 16 gaps under 4 eV, HSE06 with the coupling was 0.2 eV narrower than measured on average, and it can be 1 eV narrower in an ionic crystal.", "Coordinates of k are in the reciprocal axes of the conventional cell."], "structure": {"cell": {"a": 3.793, "b": 3.712, "c": 7.194, "beta": 91.5}, "sites": [["Zr", "1a", 0, 0, 0], ["As", "1a", 0.4665, 0, 0.7117], ["As", "1b", 1.0334, 0.5, 0.6812], ["Te", "1b", 0.5021, 0.5, 0.1863]], "relaxed_in": "r²SCAN+rVV10", "starting_structure": "a calculated one from the Alexandria database"}, "values": {"band_gap_eV": 0.23, "gap_type": "indirect", "valence_top_at": "near k = (0.22, 0.16, −0.04)", "conduction_bottom_at": "zone-boundary point k = (0, 0.5, 0.5)", "least_direct_gap_eV": 0.66, "least_direct_gap_at": "zone-boundary point k = (0, 0.5, 0)", "band_gap_with_spin_orbit_eV": 0.16, "least_direct_gap_with_spin_orbit_eV": 0.62}, "ground_state": {"method": "r²SCAN+rVV10", "program": "dft", "energy_above_hull_meV_per_atom": 100, "band_gap_eV": 0.06, "band_gap_with_spin_orbit_eV": 0.0, "magnetic_order": "none"}, "run_times": {"this_property": ["HSE06 single point with band energies, 2 runs (4 atoms, 144 k-points): 19 s (bands at 5 k-points) and 20 s (bands at 9 k-points) on 16 vCPUs (AMD EPYC).", "HSE06+SOC single point with band energies, 2 runs (4 atoms, 144 k-points): 1.8 min (bands at 5 k-points) and 1.9 min (bands at 3 k-points) on 16 vCPUs (AMD EPYC).", "Together these used 69 vCPU-minutes."]}}